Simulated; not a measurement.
{"step": "Ni(CH3N(CH3)CH2CHN(CH3)CH3)Cl2* → NiCl2* + CH3N(CH3)CH2CHN(CH3)CH3*", "face": "Ni(111)", "about": "Part of a network of reactions for the thermal atomic layer deposition of Ni on itself. The slab was cut from the crystal at rev-vdW-DF2's lattice (a = 3.497 Å), and is 6.1 Å thick, with its lowest 50% of atoms held. It's a magnet in rev-vdW-DF2, with up to 0.7 μB on an atom, and the learned potentials that proposed its structures take no spin. In rev-vdW-DF2's tests of this slab with Cl, CO and an adatom, a finer k-mesh than the energies' moved an energy of adsorption by up to 0.01 eV (0.8%), a wider cell (where the site was the same) by 0.007 eV (0.4%), and more held layers by 0.01 eV (0.6%), where the percentages are of those energies' mean size. r²SCAN+rVV10 makes the clean slab a stronger magnet than rev-vdW-DF2 does (0.81 μB an atom against 0.65), and can stand apart on it: counted from CH₄ and H₂, it puts a C atom 0.48 eV higher, against at most 0.13 on the pure metals without spin.", "method": "Plane-wave PAW DFT in our DFT code. rev-vdW-DF2 made the structures and vibrations, from starts that learned potentials proposed, and r²SCAN+rVV10, optB88-vdW and RPBE are single points on those structures. optB88-vdW is close kin to rev-vdW-DF2, so their agreement shows little, and RPBE has no dispersion, so it binds large fragments too weakly. A star marks what is adsorbed. Each fragment is alone in its cell on a clean face, where a film that grows is crowded and rough. Energies are electronic, with no zero-point energy unless they say so. The slab is Ni100, with its lowest 50 atoms held, in a cell of 1.32 nm² by 25 Å, with a dipole correction. Its k-mesh is 2×2 shifted for structures and 2×2 shifted for energies, which are extrapolated from a Gaussian smearing of 0.2 eV. Each energy had a search for lower electronic states. rev-vdW-DF2's also tested for a magnet, and the other methods have spin only where it found one. Wavenumbers are with the slab held still, so by the reduced mass the stretch of a bond to one of its atoms is too low, by up to about half where that atom is much the lighter. Reactants and products are each at their lowest found, and apart, from runs that aren't among those timed here. For a metal complex that any cycle doses, a whole silane, H2, O2, O3 and N2O, that is only among the forms in which it lands from the gas. Atoms count as bonded within 1.22 times the sum of their covalent radii plus 0.1 Å, and hollows of different stacking aren't told apart.", "search": "The learned potential PET-MAD began 32 scans, and refined the lowest, which it also tried at 24 other places. Another learned potential climbed from 32 copies of the lowest tops. A second search began from a low pose of Ni(CH3N(CH3)CH2CHN(CH3)CH3)Cl2* that DFT had relaxed. DFT tried 3 of the lowest paths, and a lower one may exist. Moves between sites and conformers are taken to be faster than the step. One calculator jumped between all these structures, which is the likely cause of any warning on its trajectory's energy.", "known_errors": ["Against 15 barriers of small molecules on Ru, Rh, Ir and NiAl, derived from measurements (three are those of functionals that match molecular beams, one of them RPBE), the mean absolute error was 0.41 eV (46% of the mean size) in rev-vdW-DF2, 0.50 (55%) in r²SCAN+rVV10, 0.35 (39%) in optB88-vdW and 0.16 (18%) in RPBE. On average rev-vdW-DF2 put the 7 from the gas 0.56 eV (77%) too low, the 5 splittings on the surface 0.29 eV (31%) too low and the 3 recombinations 0.28 eV (22%) too high. In rev-vdW-DF2, 29 differences between them of over 0.2 eV (0.87 on average) were 58% off, and 86% had the right sign. So rev-vdW-DF2 missed our pass mark (0.2 eV and 25%, with differences under 50% off and 85% right in sign). RPBE met it. Trends between faces are barely tested. No measured case had a halogen, a precursor or a large ligand, or was on Mo or a silicide.", "In all 26 whole reactions that were checked against tabulated enthalpies (of metal halides, carbonyls and RuO₄), all four methods put the way from the gaseous precursor to the film too far uphill, by a mean 1.6 to 1.9 eV a molecule (47% to 57% of the mean size). Their spread doesn't show this error, and how it's shared among the steps is unknown.", "A random 162 steps were searched again on PET-MAD alone, about three times as hard and from another seed. In rev-vdW-DF2 its top was over 0.1 eV lower (about 14% of a typical barrier) in 24, and that much higher in 11. Only 10 of the lower ones were converged saddles that lead to the products, and those were at most 0.5 eV lower.", "As a test of the program alone, VASP made r²SCAN+rVV10 single points on the same structures for 1099 steps of smaller fragments without spin. Its barriers differed from our DFT code's by a mean 0.004 eV (0.6% of their mean size), and by at most 0.03."], "outcome": "The top is a saddle that was converged on DFT's forces, with a negative curvature along its mode. DFT relaxations from its two sides gave the structures before and after it. Those could stop at 0.05 eV/Å, so either may be a shelf and no true minimum.", "top_above_the_reactants_eV": {"rev-vdW-DF2": 0.97, "r²SCAN+rVV10": 1.04, "optB88-vdW": 0.99, "RPBE": 1.07, "range": "0.10 eV, 10% of their mean size (0.07 eV without RPBE)"}, "reaction_energy_eV": {"rev-vdW-DF2": 0.06, "r²SCAN+rVV10": 0.18, "optB88-vdW": 0.08, "RPBE": 0.14, "range": "0.12 eV, 104% of their mean size (0.12 eV without RPBE)", "signs": "agree"}, "rates": {"about": "By transition-state theory, at kT/h over the highest in free energy of the top and the two sides, with no tunnelling, diffusion or count of equivalent paths. Where two fragments meet, a constant is per site, and is to be multiplied by both coverages. The adsorbate's atoms vibrate harmonically on a rigid slab, with imaginary modes and those under 50 cm⁻¹ raised to that, which understates the entropy of what is loosely bound.", "°C": [200, 300, 400], "forward": {"rev-vdW-DF2_zero_point_change_to_the_top_eV": -0.06, "rev-vdW-DF2_prefactor_over_the_top_at_300_°C_per_s": "8.3e+12", "log10_rate_constant_per_s": {"rev-vdW-DF2": [3.2, 4.9, 6.1], "r²SCAN+rVV10": [2.5, 4.3, 5.6], "optB88-vdW": [3.0, 4.7, 6.0], "RPBE": [2.2, 4.1, 5.4], "range": [1.0, 0.8, 0.7], "range_without_RPBE": [0.7, 0.6, 0.5]}}, "backward": {"rev-vdW-DF2_zero_point_change_to_the_top_eV": -0.03, "rev-vdW-DF2_prefactor_over_the_top_at_300_°C_per_s": "6.5e+12", "log10_rate_constant_per_s": {"rev-vdW-DF2": [3.4, 5.1, 6.2], "r²SCAN+rVV10": [4.0, 5.6, 6.7], "optB88-vdW": [3.4, 5.1, 6.3], "RPBE": [3.3, 5.0, 6.2], "range": [0.7, 0.6, 0.5], "range_without_RPBE": [0.6, 0.5, 0.5]}}}, "in_rev-vdW-DF2": {"apart": {"Ni(CH3N(CH3)CH2CHN(CH3)CH3)Cl2*": "Ni to 3 Ni; N to 1 Ni; C to 1 Ni; Cl to 2 Ni; Cl to 1 Ni", "NiCl2*": "Ni to 3 Ni; Cl to 2 Ni; Cl to 1 Ni", "CH3N(CH3)CH2CHN(CH3)CH3*": "N to 1 Ni (×2); C to 1 Ni"}, "along_the_path": {"before": {"eV_against_the_top_on_the_structures_mesh": -0.69, "parting_Ni1–N16_Å": 2.06, "bonded": "Ni to 3 Ni; N to 1 Ni; C to 1 Ni; Cl to 2 Ni (×2)"}, "top": {"eV_against_the_top_on_the_structures_mesh": 0.0, "parting_Ni1–N16_Å": 3.06, "bonded": "Ni to 1 Ni; N to 1 Ni; C to 1 Ni; Cl to 2 Ni (×2)"}, "after": {"eV_against_the_top_on_the_structures_mesh": -1.08, "parting_Ni1–N16_Å": 4.11, "bonded": "Ni to 3 Ni; N to 1 Ni (×2); C to 1 Ni; Cl to 1 Ni (×2)"}}, "at_the_top": {"bonds_to_the_slab_Å": {"Ni1–Ni(s)": [2.23], "N6–Ni(s)": [2.01], "C11–Ni(s)": [2.02], "Cl25–Ni(s)": [2.39, 2.42], "Cl26–Ni(s)": [2.39, 2.39]}, "own_bonds_Å": {"C2–N6": 1.48, "N6–C7": 1.49, "N6–C11": 1.49, "C11–C13": 1.52, "C13–N16": 1.46, "N16–C17": 1.46, "N16–C21": 1.47, "Ni1–Cl25": 2.14, "Ni1–Cl26": 2.15}, "bader_charge_e": -0.65, "bader_charges_e": {"Ni1": 0.41, "C2": 0.28, "N6": -0.93, "C7": 0.29, "C11": 0.11, "C13": 0.32, "N16": -0.94, "C17": 0.31, "C21": 0.31, "Cl25": -0.51, "Cl26": -0.5}, "work_function_eV": {"clean": 5.34, "with_it": 4.01}, "d_band_centre_of_the_bonded_atoms_when_clean_eV": -1.46, "moment_of_the_cell_μB": {"clean": 64.57, "with_it": 63.85}, "largest_move_of_a_slab_atom_Å": 0.24, "wavenumbers_cm-1": "60i 30 58 73 81 82 94 113 139 141 151 170 194 200 204 217 255 270 290 307 326 338 344 369 403 432 440 466 497 531 753 823 868 929 986 990 1010 1020 1060 1070 1076 1112 1134 1136 1179 1212 1236 1271 1293 1353 1375 1384 1400 1402 1406 1413 1416 1421 1429 1435 1438 1440 1445 2738 2783 2824 2842 2868 2894 2917 2919 2931 2942 2989 2998 3018 3032 3035", "structure_Å": "Ni1 0.00 0.00 2.03; C2 -0.39 -6.75 2.73; H3 -1.30 -6.38 2.22; H4 -0.34 -7.84 2.60; H5 -0.45 -6.50 3.81; N6 0.81 -6.12 2.14; C7 1.99 -6.65 2.86; H8 2.03 -7.73 2.69; H9 1.91 -6.46 3.95; H10 2.92 -6.21 2.47; C11 0.64 -4.64 2.05; H12 -0.32 -4.37 2.53; C13 1.80 -3.89 2.69; H14 2.03 -4.35 3.68; H15 2.73 -4.01 2.08; N16 1.60 -2.46 2.89; C17 0.61 -2.23 3.94; H18 -0.38 -2.62 3.66; H19 0.92 -2.71 4.90; H20 0.51 -1.15 4.13; C21 2.88 -1.86 3.27; H22 3.29 -2.34 4.18; H23 3.60 -1.97 2.45; H24 2.74 -0.79 3.47; Cl25 1.70 1.31 2.13; Cl26 -1.97 -0.85 2.10; Ni(s) -0.16 0.21 -0.18; Ni(s) 1.06 -6.29 0.15; Ni(s) -0.06 -4.13 0.22; Ni(s) 1.09 2.35 0.06; Ni(s) 2.34 0.19 0.07; Ni(s) -1.38 -1.99 0.09; Ni(s) -2.65 0.19 0.06"}}, "notes": ["Whatever has over nine atoms other than H is in a wider cell than the rest. Each energy is taken against its own cell's clean slab."], "run_times": ["a search for a fragment's poses with the learned potential PET-MAD (126 atoms): 1,430 s on 16 vCPUs (AMD EPYC).", "a search for a step's saddles with the learned potential PET-MAD, 2 runs (126 atoms): 2,450 to 5,626 s each on 16 vCPUs (Intel Xeon).", "rev-vdW-DF2 search for a saddle and its ends in our DFT code, with the learned potential PET-MAD choosing the steps, 2 runs (126 atoms): 1,534 to 3,542 s each on 16 vCPUs (AMD EPYC).", "rev-vdW-DF2 relaxation of a slab in our DFT code (100 atoms): 535 s on 16 vCPUs (Intel Xeon).", "rev-vdW-DF2 single point on a slab in our DFT code, with a search for lower electronic states, 3 runs (100 to 126 atoms): 339 to 577 s each on 16 vCPUs (AMD EPYC, Intel Xeon).", "r²SCAN+rVV10 single point on a slab in our DFT code, with a search for lower electronic states, 2 runs (100 to 126 atoms): 732 to 1,351 s each on 16 vCPUs (Intel Xeon).", "optB88-vdW single point on a slab in our DFT code, with a search for lower electronic states, 2 runs (100 to 126 atoms): 526 to 756 s each on 16 vCPUs (AMD EPYC, Intel Xeon).", "RPBE single point on a slab in our DFT code, with a search for lower electronic states, 2 runs (100 to 126 atoms): 242 to 389 s each on 16 vCPUs (AMD EPYC, Intel Xeon).", "searches for saddles and their ends with a learned potential, and not DFT (126 atoms): 15 s on one shared H100.", "rev-vdW-DF2 force constants of an adsorbate by finite differences in our DFT code, 5 runs (126 atoms): 1,769 to 5,568 s each on 16 vCPUs (Intel Xeon)."]}